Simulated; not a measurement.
{"formula": "MnAl2O4", "space_group": "Fd-3m", "property": "the thermal expansion, the Grüneisen parameter, and the volume and bulk modulus when warm", "method": {"name": "quasi-harmonic phonons, starting from the crystal as relaxed in r²SCAN+U (U = 1.7 eV on Mn)", "program": "The DFT code; the learned potential PET-OMat", "settings": {"functional": "r2SCAN+U", "axes": false}, "run_in": "r²SCAN+U", "by_quantity": ["bulk modulus: r²SCAN+U, Reuss's bound at 300 K", "Grüneisen parameter, linear thermal expansion: r²SCAN+U, quasi-harmonic to first order, at 300 K", "heat capacity: r²SCAN+U, quasi-harmonic to first order, at constant pressure, with the electrons' part, if any, at 300 K", "mean linear thermal expansion: r²SCAN+U, quasi-harmonic to first order"], "in_general": "Phonons at a few wavevectors are calculated with the crystal pulled and pushed, after relaxing it in the chosen functional. Grüneisen's relation gives the expansion, at the volume of 0 K. Further anharmonicity and magnetic disorder are left out. For 50 simple crystals at 300 K, PBEsol and r²SCAN were typically 5–10% off measurement, and one time in ten a quarter off (Adachi, 2009; Corruccini and Gniewek, 1961; others). The DFT code gives the forces and stresses. Our own scripts take the compliance and the phonons by finite differences, and sum over the modes. Learned potentials, on structures that they relaxed, usually guide the choice of wavevectors and swelling.", "caveats": ["Learned potentials only chose its wavevectors and screened its stability.", "This first-order formula was chosen here over the full quasi-harmonic one because it matched measured expansions better, and this crystal may have been among those compared."]}, "values": {"mean_linear_thermal_expansion_at_300_K_by_r²SCAN+U_in_10⁻⁶/K": 5.7, "mean_linear_thermal_expansion_from_300_to_1000_K_by_r²SCAN+U_in_10⁻⁶/K": 7.6, "mean_Grüneisen_parameter_at_300_K_by_r²SCAN+U": 1.16, "thermal_pressure_coefficient_at_300_K_by_r²SCAN+U_in_MPa/K": 3.35, "Reuss_bulk_modulus_at_300_K_by_r²SCAN+U_in_GPa": "193.4 (and 200.6 at 0 K without vibrations)", "heat_capacity_at_constant_pressure_at_300_K_by_r²SCAN+U_in_J/(K·mol_of_atoms)": 17.4, "volume_at_300_K_with_vibrations_by_r²SCAN+U_in_Å³_per_atom": "9.99 (and 9.88 without them)", "mean_linear_thermal_expansion_at_300_K_in_the_full_quasi-harmonic_approximation_by_r²SCAN+U_in_10⁻⁶/K": 5.8, "share_of_the_positive_part_of_the_expansion_at_300_K_that_modes_with_a_negative_Grüneisen_parameter_cancel_by_r²SCAN+U_in_%": 4}, "structure": {"origin_choice": 2, "cell": {"a": 8.209}, "sites": [["Mn", "8a", 0.125, 0.125, 0.125], ["Al", "16d", 0.5, 0.5, 0.5], ["O", "32e", 0.2665, 0.2665, 0.2665]], "relaxed_in": "r²SCAN+U (U = 1.7 eV on Mn)", "starting_structure": "a calculated one from the Materials Project"}, "notes_on_the_results": {"notes": ["Thermal expansion, quasi-harmonic to first order, in the DFT code with r²SCAN+U. The phonons are frozen waves at one special wavevector, in a supercell of 28 atoms, with the crystal pulled and pushed by up to 0.8%. The wavevectors were chosen by the learned potential PET-OMat, which gives 6.4 × 10⁻⁶/K for the mean coefficient, on a structure that the potential relaxed and DFT didn't. In our tests such a set typically missed a denser one's mean coefficient by 1%, and one time in ten by 4%.", "At 300 K the mean linear coefficient is 5.7 × 10⁻⁶/K. The mean coefficient is 0.8 at 100 K, 3.8 at 200 K, 6.8 at 400 K, 7.4 at 500 K, 7.9 at 700 K, 8.3 at 1000 K and 8.4 at 1300 K, and averages 7.6 from 300 to 1000 K. The modes and the stiffness are kept as at 0 K, so a real crystal's coefficient usually rises further when hot.", "At 300 K the coefficient is the mean Grüneisen parameter, 1.16, times the heat capacity, 2.89 J/(K cm³), over three times the bulk modulus, 194.8 GPa by Reuss's bound, all at the volume that zero-point motion gives at 0 K. The first two multiply to the thermal pressure coefficient, by which the pressure rises at fixed volume: 3.35 MPa/K. The full quasi-harmonic approximation, which lets the crystal soften as it swells and here, as a simplification, takes each frequency as a straight line in the strain, gives 5.8 × 10⁻⁶/K, and in insulators tends to overshoot.", "The lowest third of the modes, at 247 cm⁻¹ on average and with 40% of their kinetic energy on Mn, have a Grüneisen parameter of 0.74, and add 1.6 × 10⁻⁶/K to the mean coefficient. For the middle third (429 cm⁻¹, 62% on O) those are 1.64 and 2.8, and for the highest (636 cm⁻¹, 78% on O) 1.22 and 1.4. In our test, a finer set of wavevectors typically moved such a parameter by under 0.1, but by up to 0.4, and a frequency by up to 6%. Modes with a negative Grüneisen parameter cancel 4% of what the rest adds.", "Zero-point motion changes the static crystal's volume by +0.87%, and warming to 300 K by a further +0.22%, which makes 9.99 Å³ per atom. That takes the bulk modulus from the static crystal's 200.6 GPa to 193.4. The heat capacity at 300 K is 17.3 J/(K·mol of atoms) at constant volume, and 17.4 at constant pressure.", "The calculated modes' frequencies follow, in cm⁻¹ at the volume of 0 K, with each one's Grüneisen parameter under an even pressure in brackets. At X: 2 × 152 (−0.68), 2 × 155 (−0.01), 2 × 212 (1.19), 2 × 236 (1.02), 2 × 296 (1.38), 2 × 321 (1.46), 2 × 355 (1.07), 2 × 363 (1.11), 2 × 376 (1.76), 2 × 403 (1.86), 2 × 406 (1.87), 2 × 465 (2.13), 2 × 474 (1.56), 2 × 520 (1.19), 2 × 524 (0.93), 2 × 600 (1.37), 2 × 610 (1.61), 2 × 623 (1.07), 2 × 628 (1.29), 2 × 694 (1.17), 2 × 774 (1.10).", "In DFT the crystal is stable at the wavevectors that were calculated, near the volume that zero-point motion gives it, and hasn't been tested elsewhere. It is stable throughout the zone in the learned potential PET-OMat, on a structure that the potential relaxed and DFT didn't. Left out are defects, melting and other changes of phase, and any anharmonicity beyond the modes' shift with strain. The spins keep their order at 0 K, so what its loss does to the volume, which makes Invar and other magnets shrink, is left out too."], "on_the_method": {"caveats": ["The wavevectors were chosen by the learned potential PET-OMat, which gives 6.4 × 10⁻⁶/K for the mean coefficient, on a structure that the potential relaxed and DFT didn't. In our tests such a set typically missed a denser one's mean coefficient by 1%, and one time in ten by 4%.", "For the middle third (429 cm⁻¹, 62% on O) those are 1.64 and 2.8, and for the highest (636 cm⁻¹, 78% on O) 1.22 and 1.4. In our test, a finer set of wavevectors typically moved such a parameter by under 0.1, but by up to 0.4, and a frequency by up to 6%."]}}, "run_times": {"this_calculation": ["The learned potential PET-OMat, relaxation, and quasi-harmonic phonons in supercells (14-atom unit cell): 86 s on 4 vCPUs (AMD EPYC).", "r²SCAN+U single point, 8 runs (14 atoms, 6×6×6 k-mesh, spin-polarised): 10 to 14 s each on 4 vCPUs (AMD EPYC), summing to 89 s.", "r²SCAN+U single point, 8 runs (28 atoms, 36 k-points, spin-polarised): 10 to 41 s each on 16 vCPUs, summing to 3.1 min.", "Together these used 62 vCPU-minutes."]}}